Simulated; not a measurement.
{"formula": "Sc6SnSe4", "space_group": "Cmcm", "property": "orbital make-up of the electronic states", "method": {"name": "r²SCAN, with Löwdin's projections of the states", "program": "our DFT code", "known_error": "In our tests on 61 crystals, our DFT code and VASP agreed within 0.05 eV on a centre and 1 point on a share nine times in ten, but another choice of orbitals often changes a share by 10 to 60% of itself, and typically moves a centre by 0.1 eV, or by 0.3 for an early metal's d and 0.7 for a metal's p."}, "notes": ["Our DFT code projects the states on free atoms' orbitals, made orthogonal by Löwdin's method, and our own script averages over energy, so counts and shares are approximate.", "A shell's centre is the mean energy of the middle 80% of its filled states, over all its element's atoms, and its marks are the means around their 10% and 90% points. Its count includes its share of the bonds, so a formally empty shell has one too.", "Energies are from the Fermi level, and states are counted down to −17 eV. A shell may have gaps between its marks, so its centre is a mean and needn't be a level. Weight in a distant band can pull a mark far out, and the centre too.", "Densities of states are of both spins, and are converged to about 5%, except beside narrow peaks and in dips. Those at the Fermi level are averaged over about 0.1 eV, so beside a steep edge they take in its tail.", "The rest of the states lies in shells that aren't named, such as most elements' outer s, or in no orbital, as between the atoms. Most metals' empty p shells aren't projected on, so their neighbours' counts and shares take in part of that weight.", "The d shell of Sc is wide enough to take in part of the neighbours' states, so its weight in the filled states and at the Fermi level can be too high.", "These states are calculated without spin–orbit coupling, which would split Se 4p and Sn 5p."], "caution": "The crystal's structure or ground state is in some doubt; see the notes after the results.", "values": {"filled_shells": {"Sc 3d": {"electrons_per_atom": 1.9, "centre_eV": -2.41, "lower_mark_eV": -7.5, "upper_mark_eV": -0.2}, "Sn 5s": {"electrons_per_atom": 1.4, "centre_eV": -7.78, "lower_mark_eV": -8.4, "upper_mark_eV": -5.9}, "Sn 5p": {"electrons_per_atom": 3.4, "centre_eV": -2.35, "lower_mark_eV": -4.1, "upper_mark_eV": -1.3}, "Se 4p": {"electrons_per_atom": 4.7, "centre_eV": -5.02, "lower_mark_eV": -6.4, "upper_mark_eV": -3.8}}, "states_at_the_fermi_level_per_eV_per_atom": 0.64, "mean_states_per_eV_per_atom_in_ranges_from_the_fermi_level": {"−1.5 to 0 eV": 0.41, "−0.3 to 0 eV": 0.78, "0 to 0.3 eV": 0.67, "0 to 1.5 eV": 0.92}, "shares_at_the_fermi_level_percent": {"Sc 3d": 85, "Se 4p": 3, "Sn 5p": 2, "the rest": 9}, "states_at_the_fermi_level_per_eV_per_atom_of_its_element": {"Sc 3d": 1.0, "Sn 5s": 0.011, "Sn 5p": 0.14, "Se 4p": 0.059}}, "structure": {"cell": {"a": 3.877, "b": 12.606, "c": 19.411}, "sites": [["Sc", "4a", 0, 0, 0], ["Sc", "4c", 0, 0.158, 0.25], ["Sc", "8f", 0, 0.2626, 0.6013], ["Sc", "8f", 0, 0.4534, 0.1647], ["Sn", "4c", 0, 0.8309, 0.25], ["Se", "8f", 0, 0.0897, 0.1231], ["Se", "8f", 0, 0.3587, 0.0388]], "relaxed_in": "r²SCAN", "starting_structure": "a calculated one from the Alexandria database"}, "ground_state": {"method": "r²SCAN", "program": "our DFT code", "energy_above_hull_meV_per_atom": 40, "magnetic_order": "antiferromagnetic", "kind_of_order_is_decided_in_this_method": false}, "notes_on_the_results": {"notes": ["Within 1.5 eV of the Fermi level the density of states, per eV and atom and averaged over about 0.1 eV, is highest (1.69) at the upper end of that range. Within 1.5 eV of the Fermi level it is lowest (0.048) at the lower end of that range.", "The remaining notes are on the crystal's structure and ground state.", "The magnetic order is undecided, since the lowest states are too close to rank with confidence. DFT often gives a metal weak moments that the real one lacks, so this one's may not be real.", "In its magnetic order, a distortion shifts atoms by up to 0.02 Å, which is averaged out in the structure that is given."]}, "run_times": {"this_property": ["Our DFT code, r²SCAN single point with density of states (44 atoms, 90 k-points, 396-point k-mesh for the density of states, spin-polarised): 35 min on 16 vCPUs (Intel Xeon)."]}}